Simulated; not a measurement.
{"layers_of": "acac", "formula": "C5H7O2", "series": "Only the coverage changes.", "abbreviations": {"acac": "acetylacetonate, C5H7O2"}, "face": "Mo(110)", "about": "Part of a network of reactions for the thermal atomic layer deposition of Mo on itself. The slab was cut from the crystal at rev-vdW-DF2's lattice (a = 3.149 Å), and is 6.7 Å thick, with its lowest 50% of atoms held. In rev-vdW-DF2's tests of this slab with Cl, CO and an adatom, a finer k-mesh than the energies' moved an energy of adsorption by up to 0.03 eV (1.5%), a wider cell (where the site was the same) by 0.02 eV (0.8%), and more held layers by 0.02 eV (0.9%), where the percentages are of those energies' mean size. ", "method": "Plane-wave PAW DFT in our DFT code. rev-vdW-DF2 made the structures and vibrations, from starts that learned potentials proposed, and r²SCAN+rVV10, optB88-vdW and RPBE are single points on those structures. optB88-vdW is close kin to rev-vdW-DF2, so their agreement shows little. RPBE has no dispersion, so it binds large fragments too weakly, to the slab and to each other. A star marks what is adsorbed. Energies are electronic, with no zero-point energy unless they say so. PET-MAD ran with D3 dispersion. The slab is Mo64, with its lowest 32 atoms held, in a cell of 1.12 nm² by 27.5 Å, with a dipole correction. Its k-mesh is 2×2 shifted for structures and 3×3 for energies, which are extrapolated from a Gaussian smearing of 0.2 eV. Each energy had a search for lower electronic states. rev-vdW-DF2's also tested for a magnet, and the other methods have spin only where it found one. Each layer is the lowest that was found with every copy whole and touching the slab, and with no atom of the slab over about 1.8 Å from its site. It has to repeat with the cell, so an order that doesn't fit is missed. Copies may not come within bonding distance, of about 1.25 single bonds, except by metal, Si or B atoms, or as bare P. Nothing here tests a layer against breaking up, or against a compound of the film. The cell holds only a few copies, and some counts can't pack evenly in it. So where the binding jumps, and by how much, depends on the cell as well as on the ligand. ", "known_errors": ["Against 9 binding energies of H, O and small molecules on Ru, Rh and Ir, derived from measurements, the mean absolute error was 0.33 eV (29% of the mean size) in rev-vdW-DF2, 0.49 (43%) in r²SCAN+rVV10, 0.33 (29%) in optB88-vdW and 0.29 (25%) in RPBE. In rev-vdW-DF2, all of them were too strong. RPBE's error is mostly that of NH₃ and two alkanes, which it binds too weakly or not at all. In rev-vdW-DF2, 7 differences between them of over 0.2 eV (0.61 on average) were 25% off, and 100% had the right sign. So rev-vdW-DF2 missed our pass mark (0.2 eV and 25%, with differences under 50% off and 85% right in sign). Trends between faces are barely tested. No measured case had a halogen, a precursor or a large ligand, or was on Mo or a compound.", "Against the 7 densest layers seen in vacuum on Ru and Rh, the mean absolute error was 0.10 of a layer (17% of the mean size) in rev-vdW-DF2, 0.14 (23%) in r²SCAN+rVV10, 0.10 (17%) in optB88-vdW and 0.08 (14%) in RPBE. Ours end where one more molecule binds by under 30 kT, partly at assumed temperatures, and Cl's and Br's were 56% and 31% too dense in rev-vdW-DF2, though slow sticking may limit the measured ones. Against 2 measured falls of binding with coverage on Ru, the mean absolute error was 0.18 eV (41% of the mean size) in rev-vdW-DF2, 0.15 (34%) in r²SCAN+rVV10, 0.18 (40%) in optB88-vdW and 0.07 (16%) in RPBE. So rev-vdW-DF2 met our pass mark (20% in the layers, and 0.2 eV and 50% in the falls). No measured case was of a large ligand, or on Mo or a compound.", "For 42 random fragments and faces, a search twice as long from another seed differed by 0.010 eV a copy on average over 216 counts (4% of their mean change with coverage), and 0.24 at worst, where no atom of the slab had moved by over 0.8 Å. Where one had, it was 0.037 eV a copy on average over 69 counts (11% of their mean change with coverage), and 0.23 at worst.", "In 54 random cases with no spin in the narrower cells, VASP's r²SCAN+rVV10 gave the changes in a copy's mean energy with coverage within 0.011 eV of this program's on average (2.4% of their mean size), and 0.05 eV at worst."], "search": "At each count the learned potential PET-MAD began 48 to 96 relaxations, of ordered and random arrangements and of changes to the lowest. Another learned potential also ranked the lowest, with short anneals. DFT relaxed up to 5 of each count, and a lower one may exist.", "reaction": "5 CH4(g) + 2 H2O(g) → acac* + 8.5 H2(g)", "how_to_read": "A further copy's energy is the mean for those added since the row before. Structures have z from the clean slab's highest atom, and leave out H. Distances between copies leave out H.", "clean_face_in_rev-vdW-DF2": {"sides_Å": [[10.91, 0.0], [-3.64, 10.28]], "repeats_of_its_smallest_cell": 16, "work_function_eV": 4.84, "highest_atoms_Å": "Mo 0.00 0.00 -2.14; Mo -0.91 2.57 -2.14; Mo -1.82 5.14 -2.14; Mo -2.73 7.71 -2.14; Mo 2.73 0.00 -2.14; Mo 1.82 2.57 -2.14; Mo 0.91 5.14 -2.14; Mo 0.00 7.71 -2.14; Mo 5.45 0.00 -2.14; Mo 4.54 2.57 -2.14; Mo 3.64 5.14 -2.14; Mo 2.73 7.71 -2.14; Mo 8.18 0.00 -2.14; Mo 7.27 2.57 -2.14; Mo 6.36 5.14 -2.14; Mo 5.45 7.71 -2.14; Mo 0.91 1.28 0.00; Mo 0.00 3.86 0.00; Mo -0.91 6.43 0.00; Mo -1.82 9.00 0.00; Mo 3.64 1.29 0.00; Mo 2.73 3.86 0.00; Mo 1.82 6.43 0.00; Mo 0.91 9.00 0.00; Mo 6.36 1.29 0.00; Mo 5.45 3.86 0.00; Mo 4.54 6.43 0.00; Mo 3.64 9.00 0.00; Mo 9.09 1.29 0.00; Mo 8.18 3.86 0.00; Mo 7.27 6.43 0.00; Mo 6.36 9.00 0.00"}, "layers": [{"copies": 1, "per_nm²": 0.9, "each_further_copy_eV": {"rev-vdW-DF2": 2.21, "r²SCAN+rVV10": 2.62, "optB88-vdW": 2.09, "RPBE": 4.81, "range": "2.72 eV, 93% of their mean size (0.53 eV without RPBE)", "signs": "agree"}, "in_rev-vdW-DF2": {"copies_by_their_bonds": {"C to 1 Mo (×2); C to 2 Mo; O to 2 Mo (×2)": 1}, "bonds_to_the_slab_Å": {"C–Mo": "2.22 to 2.62", "O–Mo": "2.09 to 2.17"}, "mean_bader_charge_e": -1.63, "work_function_eV": 4.23, "largest_move_of_a_slab_atom_Å": 0.19, "structure_Å": "C 10.36 1.62 3.10; C 9.33 2.04 2.09; O 9.49 3.38 1.66; C 7.97 1.52 2.20; C 6.68 2.18 2.11; C 5.71 2.02 3.26; O 6.73 3.51 1.62"}}, {"copies": 2, "per_nm²": 1.8, "each_further_copy_eV": {"rev-vdW-DF2": 1.95, "r²SCAN+rVV10": 2.31, "optB88-vdW": 1.79, "RPBE": 4.72, "range": "2.93 eV, 109% of their mean size (0.52 eV without RPBE)", "signs": "agree"}, "mean_of_all_copies_eV": {"rev-vdW-DF2": 2.08, "r²SCAN+rVV10": 2.47, "optB88-vdW": 1.94, "RPBE": 4.77}, "in_rev-vdW-DF2": {"copies_by_their_bonds": {"C to 1 Mo (×2); C to 2 Mo; O to 2 Mo (×2)": 2}, "bonds_to_the_slab_Å": {"C–Mo": "2.20 to 2.65", "O–Mo": "2.11 to 2.19"}, "to_the_nearest_other_copy_Å": "3.33", "mean_bader_charge_e": -1.65, "work_function_eV": 3.82, "largest_move_of_a_slab_atom_Å": 0.16, "structure_Å": "C 2.88 2.48 3.07; C 2.11 3.34 2.09; O 0.88 2.78 1.69; C 2.21 4.78 2.20; C 1.20 5.83 2.13; C 1.03 6.78 3.29; O -0.03 5.40 1.56; C 8.33 2.48 3.06; C 7.57 3.34 2.09; O 6.33 2.78 1.70; C 7.67 4.78 2.20; C 6.66 5.83 2.13; C 6.49 6.78 3.29; O 5.42 5.40 1.56"}}, {"copies": 3, "per_nm²": 2.7, "each_further_copy_eV": {"rev-vdW-DF2": 3.13, "r²SCAN+rVV10": 3.42, "optB88-vdW": 3.12, "RPBE": 6.46, "range": "3.34 eV, 83% of their mean size (0.30 eV without RPBE)", "signs": "agree"}, "mean_of_all_copies_eV": {"rev-vdW-DF2": 2.43, "r²SCAN+rVV10": 2.78, "optB88-vdW": 2.33, "RPBE": 5.33}, "in_rev-vdW-DF2": {"copies_by_their_bonds": {"C to 1 Mo; C to 2 Mo (×2); O to 2 Mo; O to 3 Mo": 1, "C to 2 Mo (×3); O to 2 Mo; O to 3 Mo": 1, "C to 1 Mo; C to 2 Mo (×2); O to 2 Mo (×2)": 1}, "bonds_to_the_slab_Å": {"C–Mo": "2.20 to 2.58", "O–Mo": "2.06 to 2.28"}, "to_the_nearest_other_copy_Å": "2.84 to 3.07", "mean_bader_charge_e": -1.97, "work_function_eV": 3.72, "largest_move_of_a_slab_atom_Å": 0.24, "structure_Å": "C 0.72 2.84 3.29; C 1.19 3.32 1.94; O 2.19 2.29 1.43; C 1.88 4.68 1.98; C 0.94 5.82 2.10; C 0.84 6.64 3.36; O -0.34 5.39 1.64; C 8.22 1.37 3.20; C 7.72 0.71 1.93; O 8.65 -0.30 1.44; C 6.40 0.04 1.86; C 5.09 0.72 2.04; C 4.82 1.58 3.25; O 4.03 -0.15 1.75; C 4.82 7.57 3.36; C 5.38 7.03 2.07; O 6.60 7.65 1.69; C 5.53 5.57 1.95; C 6.97 5.09 1.95; C 7.75 5.32 3.23; O 6.89 3.68 1.67"}}, {"copies": 4, "per_nm²": 3.6, "each_further_copy_eV": {"rev-vdW-DF2": 4.25, "r²SCAN+rVV10": 4.73, "optB88-vdW": 3.9, "RPBE": 7.57, "range": "3.67 eV, 72% of their mean size (0.83 eV without RPBE)", "signs": "agree"}, "mean_of_all_copies_eV": {"rev-vdW-DF2": 2.88, "r²SCAN+rVV10": 3.27, "optB88-vdW": 2.72, "RPBE": 5.89}, "in_rev-vdW-DF2": {"copies_by_their_bonds": {"C to 1 Mo (×2); C to 2 Mo; O to 2 Mo (×2)": 1, "O to 2 Mo (×2)": 1, "C to 1 Mo; C to 2 Mo (×2); O to 2 Mo; O to 3 Mo": 1, "C to 1 Mo; C to 2 Mo (×2); O to 2 Mo (×2)": 1}, "bonds_to_the_slab_Å": {"C–Mo": "2.21 to 2.60", "O–Mo": "2.08 to 2.29"}, "to_the_nearest_other_copy_Å": "2.74 to 2.98", "mean_bader_charge_e": -1.63, "work_function_eV": 3.2, "largest_move_of_a_slab_atom_Å": 0.18, "structure_Å": "C 0.97 10.09 3.23; C 1.60 9.49 2.00; O 2.86 10.06 1.70; C 1.53 8.01 1.91; C 2.66 7.08 2.05; C 2.69 6.36 3.37; O 3.91 7.63 1.69; C 5.74 6.44 3.92; C 5.79 5.20 3.07; O 5.28 5.19 1.87; C 6.40 4.08 3.64; C 6.65 2.86 3.03; C 7.30 1.75 3.80; O 6.33 2.66 1.77; C -0.26 1.90 3.36; C -0.01 2.34 1.94; O -1.36 2.86 1.45; C 1.10 3.40 1.92; C 2.44 2.77 2.12; C 3.08 2.91 3.48; O 2.40 1.39 1.73; C -3.05 9.19 3.26; C -2.94 8.42 1.97; O -4.14 7.78 1.64; C -1.71 7.59 1.90; C -1.68 6.11 2.07; C -1.24 5.58 3.41; O -2.82 5.45 1.60"}}, {"copies": 5, "per_nm²": 4.5, "each_further_copy_eV": {"rev-vdW-DF2": 7.42, "r²SCAN+rVV10": 7.95, "optB88-vdW": 7.12, "RPBE": 10.24, "range": "3.12 eV, 38% of their mean size (0.83 eV without RPBE)", "signs": "agree"}, "mean_of_all_copies_eV": {"rev-vdW-DF2": 3.79, "r²SCAN+rVV10": 4.21, "optB88-vdW": 3.6, "RPBE": 6.76}, "in_rev-vdW-DF2": {"copies_by_their_bonds": {"C to 1 Mo; C to 2 Mo (×2); O to 2 Mo (×2)": 1, "O to 2 Mo (×2)": 1, "C to 1 Mo; C to 2 Mo (×2); O to 2 Mo; O to 3 Mo": 1, "O to 1 Mo": 1, "C to 1 Mo (×2); C to 2 Mo; O to 2 Mo (×2)": 1}, "bonds_to_the_slab_Å": {"C–Mo": "2.17 to 2.47", "O–Mo": "2.06 to 2.23"}, "to_the_nearest_other_copy_Å": "2.61 to 2.66", "mean_bader_charge_e": -1.39, "work_function_eV": 3.83, "largest_move_of_a_slab_atom_Å": 0.31, "structure_Å": "C 0.77 9.58 3.33; C 1.47 9.19 2.05; O 2.59 9.93 1.66; C 1.63 7.74 1.83; C 2.93 7.02 2.02; C 2.96 6.34 3.37; O 4.09 7.77 1.75; C 6.06 6.57 3.82; C 5.91 5.31 3.03; O 5.44 5.31 1.80; C 6.19 4.13 3.70; C 6.00 2.83 3.22; C 5.78 1.76 4.23; O 5.86 2.57 1.94; C 0.24 1.96 3.33; C 0.18 2.43 1.89; O -1.16 2.98 1.47; C 1.24 3.54 1.77; C 2.56 2.93 2.05; C 3.02 3.15 3.48; O 2.54 1.54 1.70; C 8.75 1.42 6.67; C 8.58 2.45 5.56; O 8.53 3.65 5.89; C 8.52 2.08 4.17; C 8.46 0.85 3.56; C 8.27 -0.46 4.29; O 8.58 0.72 2.26; C -2.79 9.18 3.29; C -2.69 8.42 2.00; O -3.92 7.89 1.57; C -1.56 7.48 1.90; C -1.60 6.01 2.06; C -1.09 5.47 3.37; O -2.79 5.39 1.64"}}], "denser_layers": "The search stopped once further copies bound over 3.5 eV more weakly than a lone one on PET-MAD. Beyond 4 in the cell further copies bind over 3.5 eV more weakly than a lone one in rev-vdW-DF2, so those rows are forced packings. A real layer may saturate well before that.", "whether_the_methods_agree_on_further_copies": {"margin_eV": 0.05, "on_each_member's_sign": {"agree": 5, "disagree": 0}, "on_each_pair's_order": {"agree": 10, "disagree": 0}}, "run_times": ["a search for a fragment's layers with the learned potential PET-MAD (148 atoms): 2,418 s on 16 vCPUs (AMD EPYC).", "anneals by molecular dynamics, and relaxations with a learned potential, and not DFT, 5 runs (78 to 134 atoms): 97 to 127 s each on one shared H100.", "relaxations with a learned potential, and not DFT, 5 runs (78 to 134 atoms): 2 to 4 s each on one shared H100.", "rev-vdW-DF2 relaxation of a slab in our DFT code, 22 runs (64 to 134 atoms): 29 to 434 s each on 16 vCPUs (AMD EPYC, Intel Xeon).", "rev-vdW-DF2 single point on a slab in our DFT code, with a search for lower electronic states, 7 runs (64 to 134 atoms): 26 to 640 s each on 16 vCPUs (AMD EPYC).", "r²SCAN+rVV10 single point on a slab in our DFT code, with a search for lower electronic states, 6 runs (64 to 134 atoms): 130 to 373 s each on 16 vCPUs (AMD EPYC).", "optB88-vdW single point on a slab in our DFT code, with a search for lower electronic states, 6 runs (64 to 134 atoms): 62 to 116 s each on 16 vCPUs (AMD EPYC).", "RPBE single point on a slab in our DFT code, with a search for lower electronic states, 6 runs (64 to 134 atoms): 35 to 91 s each on 16 vCPUs (AMD EPYC)."]}